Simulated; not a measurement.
{"formula": "Mg4IrCu2", "space_group": "R-3m", "property": "orbital make-up of the electronic states", "method": {"name": "r²SCAN, with Löwdin's projections of the states", "program": "our DFT code", "known_error": "In our tests on 61 crystals, our DFT code and VASP agreed within 0.05 eV on a centre and 1 point on a share nine times in ten, but another choice of orbitals often changes a share by 10 to 60% of itself, and typically moves a centre by 0.1 eV, or by 0.3 for an early metal's d and 0.7 for a metal's p."}, "notes": ["Our DFT code projects the states on free atoms' orbitals, made orthogonal by Löwdin's method, and our own script averages over energy, so counts and shares are approximate.", "A shell's centre is the mean energy of the middle 80% of its filled states, over all its element's atoms, and its marks are the means around their 10% and 90% points. Its count includes its share of the bonds, so a formally empty shell has one too.", "Energies are from the Fermi level, and states are counted down to −12 eV. A shell may have gaps between its marks, so its centre is a mean and needn't be a level. Weight in a distant band can pull a mark far out, and the centre too.", "Densities of states are of both spins, and are converged to about 5%, except beside narrow peaks and in dips. Those at the Fermi level are averaged over about 0.1 eV, so beside a steep edge they take in its tail.", "These states are calculated without spin–orbit coupling, which would split Ir 5d."], "caution": "Some of these results are doubtful; see the notes after them.", "structure": {"cell": {"a": 4.382, "c": 21.231}, "sites": [["Mg", "6c", 0, 0, 0.1273], ["Mg", "6c", 0, 0, 0.3786], ["Ir", "3a", 0, 0, 0], ["Cu", "6c", 0, 0, 0.2573]], "relaxed_in": "r²SCAN", "starting_structure": "a calculated one from the Alexandria database"}, "values": {"filled_shells": {"Ir 5d": {"electrons_per_atom": 8.7, "centre_eV": -2.26, "lower_mark_eV": -4.0, "upper_mark_eV": -1.1}, "Cu 3d": {"electrons_per_atom": 9.9, "centre_eV": -3.06, "lower_mark_eV": -3.7, "upper_mark_eV": -2.2}}, "states_at_the_fermi_level_per_eV_per_atom": 0.41, "mean_states_per_eV_per_atom_in_ranges_from_the_fermi_level": {"−1.5 to 0 eV": 0.47, "−0.3 to 0 eV": 0.45, "0 to 0.3 eV": 0.4, "0 to 1.5 eV": 0.27}, "shares_at_the_fermi_level_percent": {"Ir 5d": 17, "Cu 3d": 3, "the rest": 80}, "states_at_the_fermi_level_per_eV_per_atom_of_its_element": {"Ir 5d": 0.48, "Cu 3d": 0.047}}, "ground_state": {"method": "r²SCAN", "program": "our DFT code", "energy_above_hull_meV_per_atom": 99, "magnetic_order": "none"}, "notes_on_the_results": {"notes": ["Within 1.5 eV of the Fermi level the density of states, per eV and atom and averaged over about 0.1 eV, is highest (1.30) at the lower end of that range. Within 1.5 eV of the Fermi level it is lowest (0.20) at the upper end of that range.", "The rest of the states lies in shells that aren't named, such as most elements' outer s, or in no orbital, as between the atoms. At the Fermi level it is so large that the named shells are a poor description. Most metals' empty p shells aren't projected on, so their neighbours' counts and shares take in part of that weight."]}, "run_times": {"this_property": ["Our DFT code, r²SCAN single point with density of states (7 atoms, 10×10×10 k-mesh, 18×18×18 k-mesh for the density of states): 32 s on 16 vCPUs (Intel Xeon)."]}}